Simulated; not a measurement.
{"formula": "WNiPt14", "space_group": "P4/mmm", "property": "electric field gradients and quadrupole couplings", "method": {"name": "r²SCAN", "program": "dft", "known_error": "In our tests on 74 crystals, none a known magnet or with a U, 83 quadrupole couplings lay typically 10% from the measured ones, but small ones can be far off, and in four salts with nearly degenerate d orbitals Fe's Mössbauer splittings were mostly 1.6 to 3 times too large."}, "notes": ["Spin–orbit coupling is left out, which can move the gradients at and beside W and Pt. In our tests it moved some heavy elements' by next to nothing, and Bi's in Bi₂Se₃ by over half.", "The gradients are those of the magnetic state, whose order, uneven filling of the orbitals or slight distortion can give a site a gradient or an asymmetry that the structure's symmetry forbids.", "The remaining notes are on the crystal's structure and ground state.", "r²SCAN can give a metal moments that are too large, or that the real one lacks, and can choose the wrong order."], "caution": "Some of these results are doubtful; see the notes after them.", "structure": {"cell": {"a": 5.537, "c": 7.855}, "sites": [["W", "1a", 0, 0, 0], ["Ni", "1c", 0.5, 0.5, 0], ["Pt", "1b", 0, 0, 0.5], ["Pt", "1d", 0.5, 0.5, 0.5], ["Pt", "2e", 0, 0.5, 0.5], ["Pt", "2f", 0, 0.5, 0], ["Pt", "8r", 0.2497, 0.2497, 0.2404]], "relaxed_in": "r²SCAN", "starting_structure": "a calculated one from the Alexandria database"}, "values": {"sites": null}, "ground_state": {"method": "r²SCAN", "program": "dft", "energy_above_hull_meV_per_atom": 21, "magnetic_order": "antiferromagnetic"}, "notes_on_the_results": {"notes": ["The gradients are for atoms at rest. Vzz is the tensor's principal value of largest size, in 10²¹ V/m², and η its asymmetry. A site's number counts its element's sites in the structure's order. None is given as a value, since a gradient at Pt didn't settle.", "At Pt1, Vzz = +2.35 along c and η = 0. A coarser mesh of k-points changes it by 6%.", "At Pt2, Vzz = −3.01 along c and η = 0. A coarser mesh of k-points changes it by 10%.", "The gradient at Pt3 didn't settle, since its Vzz of about +2.95 changes by 0.83 on a coarser mesh of k-points.", "At Pt4, Vzz = +7.26 at right angles to c (towards a neighbouring W) and η = 0.50.", "At Pt5, Vzz = +3.01 along its bonds to Pt and W and η = 0.27. A coarser mesh of k-points changes it by 7%.", "By Löwdin's projections, Pt2's d orbitals hold 9.04 electrons, and dxy + dx²−y² − (dxz + dyz)/2 − dz² is −0.11, with z along the axis of Vzz; Pt4's d orbitals hold 8.92 electrons, and dxy + dx²−y² − (dxz + dyz)/2 − dz² is +0.11, with z along the axis of Vzz; Pt5's d orbitals hold 8.94 electrons, and dxy + dx²−y² − (dxz + dyz)/2 − dz² is +0.06, with z along the axis of Vzz. These counts move charge from anions to cations, so they compare only between sites with like neighbours, and to about 0.03 electron. A positive imbalance makes Vzz more positive, but uneven p orbitals, which aren't counted, often outweigh it.", "Vzz at other sites: W −2.84, Ni +8.55.", "At another element's site that isn't called unsure, a coarser mesh of k-points may change the gradient by up to a quarter, or by 0.04 × 10²¹ V/m² where it is small."]}, "run_times": {"this_property": ["r²SCAN single point with electric field gradients, 2 runs (32 atoms, spin-polarised, 800 eV cutoff): 2.1 min (128 k-points) and 4.2 min (200 k-points) on 16 vCPUs (Intel Xeon).", "r²SCAN single point (32 atoms, 432 k-points, spin-polarised): 2.8 min on 16 vCPUs (Intel Xeon).", "Together these used 2.4 vCPU-hours."]}}